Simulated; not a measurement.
{"formula": "Mg2(SeO3)F2", "space_group": "Pnma", "property": "point defect", "of": {"defect": "O vacancy", "site": ["O", "4c", 0.163, 0.25, 0.1027]}, "method": {"name": "DD-RSH-CAM supercell at one k-point, with the atoms held where r²SCAN left them after a search in PBEsol, and corrected for its size", "program": "VASP 6.6.1, with our DFT code for the band gap and the permittivities, and pydefect 0.10.1 for the correction", "known_error": "Seven anion vacancies' levels were 0.2 eV from measured ones on average."}, "notes": ["A charge more negative than −2 would be unusual for this defect, and isn't counted.", "Only the nearest neighbours are listed, so longer bonds may be left out.", "In our tests on nine oxides of Zn, Cd or main-group metals, DD-RSH-CAM's gap was always wider than the measured one, by 0.7 eV on average. So this gap may be too wide, and levels may lie nearer one edge or both than is given.", "The remaining notes are on the crystal's structure and ground state.", "The gap in r²SCAN is typically 20 to 30% too narrow, by our tests."], "caution": "Some of these results are doubtful; see the notes after them.", "structure": {"cell": {"a": 7.156, "b": 10.107, "c": 5.193}, "sites": [["Mg", "8d", 0.0938, 0.0629, 0.2469], ["Se", "4c", 0.3193, 0.25, 0.8477], ["O", "4c", 0.163, 0.25, 0.1027], ["O", "8d", 0.0407, 0.621, 0.4273], ["F", "8d", 0.159, 0.5417, 0.9251]], "relaxed_in": "r²SCAN", "starting_structure": "a guess, made by putting other elements into another crystal's structure, and relaxing or resizing it with learned potentials"}, "values": {"host_band_gap_eV": 9.13, "stable_charges": null, "transition_levels": [{"charges": "+2/+1", "above_valence_band_eV": 3.02, "below_conduction_band_eV": 6.1}, {"charges": "+1/0", "above_valence_band_eV": 4.04, "below_conduction_band_eV": 5.09}, {"charges": "0/-2", "above_valence_band_eV": null, "below_conduction_band_eV": null}]}, "ground_state": {"method": "r²SCAN", "program": "our DFT code", "energy_above_hull_meV_per_atom": 0, "magnetic_order": "none"}, "notes_on_the_results": {"notes": ["Charges from +2 to −4 were calculated, in a supercell of 128 atoms whose images lie 12.4 Å apart. There, at one mean-value k-point, away from Γ, VASP relaxed 22 defect structures with PBEsol, and then, with r²SCAN, the best at each charge that the defect held. A relaxation stops, often at its first step in the second functional, once it is predicted to gain under 4 meV more in the first or 8 meV in the second, and that gain is counted. One that runs out of steps may have up to 50 meV left. The size correction (after Kumagai and Oba) uses a static permittivity of 5.6 to 7.3 by axis. Of two sites it is on the one that is lowest at a charge of +2, by 0.45 eV in PBEsol. Its other charges were started only there, and on another site its levels may differ.", "VASP then ran DD-RSH-CAM on seven of the defect's structures and on the perfect cell, with the atoms held. Those are the states that were stable in r²SCAN or might become so, and the hybrid hasn't tested any other charge. The valence-band top is the perfect cell's highest level, moved by r²SCAN's step from its k-point to the true top, and the gap of 9.1 eV is DD-RSH-CAM's by our DFT code. DD-RSH-CAM's share of exact exchange falls from 100% at short range to 37% at long range, which is the inverse of the crystal's electronic permittivity, and is half way between at 0.3 Å.", "The study in r²SCAN has these doubts. At a charge of −2, but for the move of the conduction-band bottom to HSE06's, electrons are bound hardly more deeply than in the perfect crystal, if at all, and may lie on the host. So that charge isn't counted. At a charge of −4, but for the move of the conduction-band bottom to HSE06's, electrons are bound hardly more deeply than in the perfect crystal, if at all, and may lie on the host. So that charge isn't counted. Whether a charge more negative than 0 is stable isn't known, since that turns on an energy that this method can't give. The hybrid ran only on its structures, so a level beside a charge of −2 and −4 isn't settled here either.", "As the Fermi level rises through the gap, the defect's charge seems to go from +2 to +1, then 0, then −2, then −4. (+2/+1) lies 3.02 eV above the valence-band top and 6.10 eV below the conduction-band bottom. (+1/0) lies 4.04 eV above the valence-band top and 5.09 eV below the conduction-band bottom. (0/−2) isn't settled, and came out 6.79 eV above the valence-band top and 2.34 eV below the conduction-band bottom. It takes more than one electron at once (negative U), and there the charge −1 lies 0.57 eV higher. (−2/−4) isn't settled, and came out 7.29 eV above the valence-band top and 1.84 eV below the conduction-band bottom. It takes more than one electron at once (negative U), and there the charge −3 lies 0.40 eV higher.", "Counting from the valence-band top, the study from r²SCAN's energies, in HSE06's gap of 6.8 eV, has (+2/+1) at 1.83 eV; (+1/0) at 2.60 eV; (0/−2) at 5.09 eV; (−2/−4) at 5.62 eV. That puts (+2/+1) 4.98 eV, (+1/0) 4.20 eV, (0/−2) 1.72 eV and (−2/−4) 1.19 eV below HSE06's conduction-band bottom. Not all of that study's levels are settled.", "At a charge of +2, its nearest Se (at first 1.73 Å away) moves about 0.9 Å outwards, and its 2 nearest Mg (at first 2.09 Å away) move about 0.3 Å outwards. At a charge of +1, with one unpaired electron and 55% of the atoms' spin on one Se, its nearest Se (at first 1.73 Å away) moves about 0.25 Å outwards, and its 2 nearest Mg (at first 2.09 Å away) move about 0.3 Å outwards. At a charge of 0, its nearest Se (at first 1.73 Å away) moves about 0.15 Å inwards, and its 2 nearest Mg (at first 2.09 Å away) move about 0.15 Å outwards. At a charge of −2, one O atom nearby moves 1.1 Å away from the site, and then has 1 Se at 1.98 Å and 2 Mg at 2.00 to 2.04 Å. At a charge of −4, one Se atom nearby moves 1.4 Å towards the site, and then has 2 Mg at 2.47 Å, 1 Se at 2.63 Å and 2 O at 3.00 Å, while one other Se atom moves 1.0 Å towards the site.", "At a charge of −4, DD-RSH-CAM leaves a force of 3.2 eV/Å, net of any in the perfect cell, on an atom, so that state might gain up to some tenths of an eV by relaxing.", "At a charge of −4 the defect has more electrons than its kind usually holds. The extra electrons may be trapped on the host's atoms beside it, and no run shows whether they would be lower if trapped far away."]}, "run_times": {"this_property": ["Our DFT code, r²SCAN DFPT permittivity and Born charges with their ground state (32 atoms, 36 k-points, further k-points of its own for the field's response): 17 s on 16 vCPUs (Intel Xeon).", "Our DFT code, RPA@r²SCAN dielectric matrix at one q-point with its ground state (32 atoms, 2 k-points, 1,567 empty bands, 150 eV screening cutoff): 59 s on 16 vCPUs (Intel Xeon).", "Our DFT code, DD-RSH-CAM single point (32 atoms, 18 k-points): 1.8 min on 16 vCPUs (Intel Xeon).", "Our DFT code, DD-RSH-CAM's screened stand-in single point with band energies (32 atoms, 18 k-points, bands at 4 k-points): 4.0 min on 16 vCPUs (Intel Xeon).", "Our DFT code, r²SCAN single point (32 atoms, 36 k-points): 8 s on 4 vCPUs (AMD EPYC).", "Our DFT code, HSE06 single point with band energies (32 atoms, 18 k-points, bands at 4 k-points): 2.4 min on 16 vCPUs (Intel Xeon).", "Our DFT code, r²SCAN single point with band energies (32 atoms, 64 k-points, bands at 4 k-points): 14 s on 16 vCPUs (Intel Xeon).", "Our DFT code, r²SCAN DFPT Γ-point phonons, permittivity and Born charges with their ground state (32 atoms, 36 k-points, further k-points of its own for the field's response): 78 s on 16 vCPUs (AMD EPYC).", "pydefect, finite-size charge corrections, 29 runs: 2 to 4 s each on 4 vCPUs (AMD EPYC), summing to 67 s.", "Its runs, timed or not, include those on the perfect crystal, and the semilocal search for the defect's structures."]}}